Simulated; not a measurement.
{"material": "amorphous Mg₀.₈La₀.₂O₁.₁ on 4H-SiC", "family": "amorphous insulators on GaN and silicon carbide", "design": {"channel": "4H-SiC", "host": "Mg", "guest": "La", "share": 0.2, "nitrogen": 0}, "what": "one periodic stack of amorphous Mg₀.₈La₀.₂O₁.₁ and 4H-SiC(0001), with two interfaces", "formula": "La10Mg40C120H24O67Si120", "method": "Quenched from the melt with the learned potential PET-MAD, and partly relaxed in r²SCAN with the channel's inner planes held. The barriers use this stack's line-up, HSE06 edges for the channel, and dielectric-dependent PBE0 edges for the vibrating glass. The channel is two mirrored halves, whose backs are capped with hydrogen and face each other across a gap.", "check_against_measurements": {"summary": "Barriers for holes were compared with 18 photoemission values from three groups, mostly of simple oxides on GaN. A change of insulator within one group's values was 0.63 eV off, against 1.03 eV for predicting no change, but among the metal oxides alone it was hardly better than predicting no change. Barriers for electrons failed the same check (1.6 eV off, no better than no change), and oxynitrides, the interface's own dipole and the other properties are unchecked.", "properties": {"barrier for holes": {"bar": "missed, with an error in a change of 0.63 eV, where 0.5 was allowed and predicting no change gives 1.03", "least_change_taken_as_resolved": "0.65 eV"}}, "failed": {"barrier for electrons": "an error in a change of 1.63 eV, against a bar of 0.50 and 1.60 for predicting no change"}}, "known_limit": "Against 12 measured cases on GaN and SiC, ten of this method's conduction edges were within about 0.8 eV, as often high as low. MgO's was about 3 eV too low, and that of an oxide of Al and Ti 1.5 eV too high. So a change in the barrier for electrons between insulators was no better than predicting none.", "caveats": ["By our own rule, a cell is partly crystallised if its cations' strongest Bragg peak is over half a perfect crystal's. Glassy ones have 0.15 to 0.4 of it, and some lie between.", "The hybrid's gaps of these glasses can miss those of real films by about 2 eV either way. Silica's is 9.9 eV against a measured 8.9 (Afanas'ev and Stesmans, 2000), and MgO's barriers on GaN are 2.3 eV for holes and 0.1 for electrons, against a measured 1.2 and 2.8 (Supardan and colleagues, 2019)."], "why_null": "On GaN, this method put the conduction edge about 3 eV too low for MgO, and 1.5 eV too high for an oxide of Al and Ti, so it gives no barrier for electrons for insulators like those.", "quench_ps": 13.8, "partly_crystallised": false, "strongest_bragg_peak_of_the_cations": 0.264, "barriers_ev": {"electrons": null, "holes": 2.407}, "r2scan_gap_at_one_k_point_ev": 2.62, "largest_force_left_ev_angstrom": 0.103, "structure_from_learned_potential": {"lattice_angstrom": [[9.228, 5.328, 0.0], [-9.228, 5.328, 0.0], [0.0, 0.0, 45.092]], "sites_fractional": [["Si", 0.0028, 0.5053, 0.6087], ["Si", 0.1698, 0.8419, 0.6073], ["Si", 0.0031, 0.0072, 0.6082], ["Si", 0.1675, 0.3363, 0.6074], ["Si", 0.3312, 0.6665, 0.6074], ["Si", 0.3387, 0.1719, 0.6078], ["Si", 0.4981, 0.5031, 0.6085], ["Si", 0.6681, 0.8384, 0.6094], ["Si", 0.5015, 0.0035, 0.607], ["Si", 0.6725, 0.3434, 0.6083], ["Si", 0.8373, 0.6729, 0.608], ["Si", 0.8347, 0.1703, 0.6088], ["C", 0.168, 0.6718, 0.594], ["C", 0.3368, 0.0047, 0.5933], ["C", 0.1695, 0.17, 0.5938], ["C", 0.3335, 0.5029, 0.5933], ["C", 0.5007, 0.8348, 0.5946], ["C", 0.5038, 0.3396, 0.5943], ["C", 0.668, 0.671, 0.5953], ["C", 0.8342, 0.0032, 0.5947], ["C", 0.6686, 0.172, 0.5944], ["C", 0.8377, 0.507, 0.5939], ["C", 0.0018, 0.8396, 0.5941], ["C", 0.0, 0.3368, 0.5945], ["Si", 0.1667, 0.6673, 0.552], ["Si", 0.3339, 0.0008, 0.5517], ["Si", 0.167, 0.1669, 0.552], ["Si", 0.3334, 0.5004, 0.5518], ["Si", 0.5002, 0.8333, 0.5521], ["Si", 0.5007, 0.3345, 0.5522], ["Si", 0.6668, 0.6675, 0.5525], ["Si", 0.8334, 0.0004, 0.5523], ["Si", 0.6671, 0.1679, 0.5522], ["Si", 0.8341, 0.5011, 0.552], ["Si", 0.0001, 0.8344, 0.552], ["Si", 0.9996, 0.3339, 0.5523], ["C", 0.1667, 0.5, 0.5381], ["C", 0.3333, 0.8333, 0.5381], ["C", 0.1667, 1.0, 0.5381], ["C", 0.3333, 0.3333, 0.5381], ["C", 0.5, 0.6667, 0.5381], ["C", 0.5, 0.1667, 0.5381], ["C", 0.6667, 0.5, 0.5381], ["C", 0.8333, 0.8333, 0.5381], ["C", 0.6667, 1.0, 0.5381], ["C", 0.8333, 0.3333, 0.5381], ["C", 0.0, 0.6667, 0.5381], ["C", 0.0, 0.1667, 0.5381], ["Si", 0.1667, 0.5, 0.4961], ["Si", 0.3333, 0.8333, 0.4961], ["Si", 0.1667, 1.0, 0.4961], ["Si", 0.3333, 0.3333, 0.4961], ["Si", 0.5, 0.6667, 0.4961], ["Si", 0.5, 0.1667, 0.4961], ["Si", 0.6667, 0.5, 0.4961], ["Si", 0.8333, 0.8333, 0.4961], ["Si", 0.6667, 1.0, 0.4961], ["Si", 0.8333, 0.3333, 0.4961], ["Si", 0.0, 0.6667, 0.4961], ["Si", 0.0, 0.1667, 0.4961], ["C", 0.1667, 0.6667, 0.4821], ["C", 0.3333, 0.0, 0.4821], ["C", 0.1667, 0.1667, 0.4821], ["C", 0.3333, 0.5, 0.4821], ["C", 0.5, 0.8333, 0.4821], ["C", 0.5, 0.3333, 0.4821], ["C", 0.6667, 0.6667, 0.4821], ["C", 0.8333, 0.0, 0.4821], ["C", 0.6667, 0.1667, 0.4821], ["C", 0.8333, 0.5, 0.4821], ["C", 0.0, 0.8333, 0.4821], ["C", 0.0, 0.3333, 0.4821], ["Si", 0.1667, 0.6667, 0.4402], ["Si", 0.3333, 0.0, 0.4402], ["Si", 0.1667, 0.1667, 0.4402], ["Si", 0.3333, 0.5, 0.4402], ["Si", 0.5, 0.8333, 0.4402], ["Si", 0.5, 0.3333, 0.4402], ["Si", 0.6667, 0.6667, 0.4402], ["Si", 0.8333, 0.0, 0.4402], ["Si", 0.6667, 0.1667, 0.4402], ["Si", 0.8333, 0.5, 0.4402], ["Si", 0.0, 0.8333, 0.4402], ["Si", 0.0, 0.3333, 0.4402], ["C", 1.0, 0.5, 0.4264], ["C", 0.1667, 0.8333, 0.4264], ["C", 0.0, 0.0, 0.4264], ["C", 0.1667, 0.3333, 0.4264], ["C", 0.3333, 0.6667, 0.4264], ["C", 0.3333, 0.1667, 0.4264], ["C", 0.5, 0.5, 0.4264], ["C", 0.6667, 0.8333, 0.4264], ["C", 0.5, 1.0, 0.4264], ["C", 0.6667, 0.3333, 0.4264], ["C", 0.8333, 0.6667, 0.4264], ["C", 0.8333, 0.1667, 0.4264], ["Si", 1.0, 0.5, 0.3844], ["Si", 0.1667, 0.8333, 0.3844], ["Si", 0.0, 0.0, 0.3844], ["Si", 0.1667, 0.3333, 0.3844], ["Si", 0.3333, 0.6667, 0.3844], ["Si", 0.3333, 0.1667, 0.3844], ["Si", 0.5, 0.5, 0.3844], ["Si", 0.6667, 0.8333, 0.3844], ["Si", 0.5, 1.0, 0.3844], ["Si", 0.6667, 0.3333, 0.3844], ["Si", 0.8333, 0.6667, 0.3844], ["Si", 0.8333, 0.1667, 0.3844], ["C", 0.1667, 0.6667, 0.3704], ["C", 0.3333, 0.0, 0.3704], ["C", 0.1667, 0.1667, 0.3704], ["C", 0.3333, 0.5, 0.3704], ["C", 0.5, 0.8333, 0.3704], ["C", 0.5, 0.3333, 0.3704], ["C", 0.6667, 0.6667, 0.3704], ["C", 0.8333, 0.0, 0.3704], ["C", 0.6667, 0.1667, 0.3704], ["C", 0.8333, 0.5, 0.3704], ["C", 0.0, 0.8333, 0.3704], ["C", 0.0, 0.3333, 0.3704], ["H", 0.1667, 0.6667, 0.3467], ["H", 0.3333, 0.0, 0.3467], ["H", 0.1667, 0.1667, 0.3467], ["H", 0.3333, 0.5, 0.3467], ["H", 0.5, 0.8333, 0.3467], ["H", 0.5, 0.3333, 0.3467], ["H", 0.6667, 0.6667, 0.3467], ["H", 0.8333, 0.0, 0.3467], ["H", 0.6667, 0.1667, 0.3467], ["H", 0.8333, 0.5, 0.3467], ["H", 0.0, 0.8333, 0.3467], ["H", 0.0, 0.3333, 0.3467], ["Si", 0.9992, 0.5008, 0.0004], ["Si", 0.1657, 0.8339, 0.9993], ["Si", 0.9973, 0.996, 0.9997], ["Si", 0.1638, 0.3313, 0.9998], ["Si", 0.3313, 0.665, 0.0004], ["Si", 0.3377, 0.1657, 0.9994], ["Si", 0.5013, 0.4991, 0.0005], ["Si", 0.6638, 0.8323, 0.9987], ["Si", 0.4993, 0.9974, 0.9994], ["Si", 0.6694, 0.335, 0.0005], ["Si", 0.8312, 0.6656, 0.0009], ["Si", 0.8341, 0.1674, 0.9995], ["C", 0.1665, 0.6677, 0.0139], ["C", 0.3337, 0.9991, 0.0136], ["C", 0.167, 0.1648, 0.0125], ["C", 0.3318, 0.4974, 0.0135], ["C", 0.4985, 0.8317, 0.0137], ["C", 0.5008, 0.3325, 0.0141], ["C", 0.6652, 0.6673, 0.0141], ["C", 0.8323, 0.9989, 0.0131], ["C", 0.6663, 0.1655, 0.0134], ["C", 0.8334, 0.5003, 0.0146], ["C", 0.9991, 0.8326, 0.014], ["C", 0.0, 0.3333, 0.014], ["Si", 0.1667, 0.6672, 0.0558], ["Si", 0.3335, 0.9998, 0.0556], ["Si", 0.1667, 0.1663, 0.0554], ["Si", 0.3329, 0.4995, 0.0557], ["Si", 0.4998, 0.8332, 0.0557], ["Si", 0.5001, 0.333, 0.0559], ["Si", 0.6663, 0.6671, 0.0558], ["Si", 0.833, 0.9996, 0.0554], ["Si", 0.6665, 0.1663, 0.0556], ["Si", 0.8333, 0.5, 0.0561], ["Si", 0.9999, 0.8333, 0.0559], ["Si", 0.0, 0.3333, 0.0559], ["C", 0.1667, 0.5, 0.0697], ["C", 0.3333, 0.8333, 0.0697], ["C", 0.1667, 1.0, 0.0697], ["C", 0.3333, 0.3333, 0.0697], ["C", 0.5, 0.6667, 0.0697], ["C", 0.5, 0.1667, 0.0697], ["C", 0.6667, 0.5, 0.0697], ["C", 0.8333, 0.8333, 0.0697], ["C", 0.6667, 1.0, 0.0697], ["C", 0.8333, 0.3333, 0.0697], ["C", 0.0, 0.6667, 0.0697], ["C", 0.0, 0.1667, 0.0697], ["Si", 0.1667, 0.5, 0.1117], ["Si", 0.3333, 0.8333, 0.1117], ["Si", 0.1667, 1.0, 0.1117], ["Si", 0.3333, 0.3333, 0.1117], ["Si", 0.5, 0.6667, 0.1117], ["Si", 0.5, 0.1667, 0.1117], ["Si", 0.6667, 0.5, 0.1117], ["Si", 0.8333, 0.8333, 0.1117], ["Si", 0.6667, 1.0, 0.1117], ["Si", 0.8333, 0.3333, 0.1117], ["Si", 0.0, 0.6667, 0.1117], ["Si", 0.0, 0.1667, 0.1117], ["C", 0.1667, 0.6667, 0.1257], ["C", 0.3333, 0.0, 0.1257], ["C", 0.1667, 0.1667, 0.1257], ["C", 0.3333, 0.5, 0.1257], ["C", 0.5, 0.8333, 0.1257], ["C", 0.5, 0.3333, 0.1257], ["C", 0.6667, 0.6667, 0.1257], ["C", 0.8333, 0.0, 0.1257], ["C", 0.6667, 0.1667, 0.1257], ["C", 0.8333, 0.5, 0.1257], ["C", 0.0, 0.8333, 0.1257], ["C", 0.0, 0.3333, 0.1257], ["Si", 0.1667, 0.6667, 0.1675], ["Si", 0.3333, 0.0, 0.1675], ["Si", 0.1667, 0.1667, 0.1675], ["Si", 0.3333, 0.5, 0.1675], ["Si", 0.5, 0.8333, 0.1675], ["Si", 0.5, 0.3333, 0.1675], ["Si", 0.6667, 0.6667, 0.1675], ["Si", 0.8333, 0.0, 0.1675], ["Si", 0.6667, 0.1667, 0.1675], ["Si", 0.8333, 0.5, 0.1675], ["Si", 0.0, 0.8333, 0.1675], ["Si", 0.0, 0.3333, 0.1675], ["C", 1.0, 0.5, 0.1814], ["C", 0.1667, 0.8333, 0.1814], ["C", 0.0, 0.0, 0.1814], ["C", 0.1667, 0.3333, 0.1814], ["C", 0.3333, 0.6667, 0.1814], ["C", 0.3333, 0.1667, 0.1814], ["C", 0.5, 0.5, 0.1814], ["C", 0.6667, 0.8333, 0.1814], ["C", 0.5, 1.0, 0.1814], ["C", 0.6667, 0.3333, 0.1814], ["C", 0.8333, 0.6667, 0.1814], ["C", 0.8333, 0.1667, 0.1814], ["Si", 1.0, 0.5, 0.2234], ["Si", 0.1667, 0.8333, 0.2234], ["Si", 0.0, 0.0, 0.2234], ["Si", 0.1667, 0.3333, 0.2234], ["Si", 0.3333, 0.6667, 0.2234], ["Si", 0.3333, 0.1667, 0.2234], ["Si", 0.5, 0.5, 0.2234], ["Si", 0.6667, 0.8333, 0.2234], ["Si", 0.5, 1.0, 0.2234], ["Si", 0.6667, 0.3333, 0.2234], ["Si", 0.8333, 0.6667, 0.2234], ["Si", 0.8333, 0.1667, 0.2234], ["C", 0.1667, 0.6667, 0.2373], ["C", 0.3333, 0.0, 0.2373], ["C", 0.1667, 0.1667, 0.2373], ["C", 0.3333, 0.5, 0.2373], ["C", 0.5, 0.8333, 0.2373], ["C", 0.5, 0.3333, 0.2373], ["C", 0.6667, 0.6667, 0.2373], ["C", 0.8333, 0.0, 0.2373], ["C", 0.6667, 0.1667, 0.2373], ["C", 0.8333, 0.5, 0.2373], ["C", 0.0, 0.8333, 0.2373], ["C", 0.0, 0.3333, 0.2373], ["H", 0.1667, 0.6667, 0.2611], ["H", 0.3333, 0.0, 0.2611], ["H", 0.1667, 0.1667, 0.2611], ["H", 0.3333, 0.5, 0.2611], ["H", 0.5, 0.8333, 0.2611], ["H", 0.5, 0.3333, 0.2611], ["H", 0.6667, 0.6667, 0.2611], ["H", 0.8333, 0.0, 0.2611], ["H", 0.6667, 0.1667, 0.2611], ["H", 0.8333, 0.5, 0.2611], ["H", 0.0, 0.8333, 0.2611], ["H", 0.0, 0.3333, 0.2611], ["Mg", 0.392, 0.7769, 0.728], ["O", 0.7355, 0.4958, 0.7057], ["O", 0.1562, 0.1181, 0.9041], ["O", 0.4878, 0.5076, 0.6447], ["La", 0.4585, 0.5486, 0.7544], ["Mg", 0.821, 0.3523, 0.7767], ["O", 0.5036, 0.1528, 0.9017], ["O", 0.4981, 0.9958, 0.9627], ["Mg", 0.1519, 0.6539, 0.7699], ["O", 0.1727, 0.3354, 0.6431], ["O", 0.0809, 0.4868, 0.9086], ["O", 0.7532, 0.4852, 0.7943], ["Mg", 0.3183, 0.4902, 0.6682], ["O", 0.6568, 0.7429, 0.7815], ["La", 0.6336, 0.0671, 0.8635], ["O", 0.1632, 0.3274, 0.9622], ["O", 0.2044, 0.0357, 0.6949], ["O", 0.4728, 0.6761, 0.7003], ["O", 0.3422, 0.1694, 0.6437], ["Mg", 0.1748, 0.1604, 0.9462], ["O", 0.101, 0.1374, 0.7487], ["O", 0.0003, 0.5017, 0.9645], ["O", 0.2723, 0.5874, 0.751], ["O", 0.8052, 0.6906, 0.8404], ["Mg", 0.8002, 0.6919, 0.7947], ["O", 0.2616, 0.8566, 0.752], ["O", 0.8418, 0.1213, 0.7111], ["La", 0.6584, 0.6459, 0.6805], ["O", 0.8252, 0.161, 0.6451], ["La", 0.8596, 0.9449, 0.7442], ["Mg", 0.1417, 0.6713, 0.8433], ["O", 0.7641, 0.9986, 0.8335], ["O", 0.5609, 0.149, 0.6981], ["O", 0.1014, 0.277, 0.8497], ["Mg", 0.9478, 0.148, 0.817], ["Mg", 0.8559, 0.52, 0.668], ["Mg", 0.5551, 0.3257, 0.8785], ["Mg", 0.2656, 0.2002, 0.7225], ["O", 0.9338, 0.7742, 0.7587], ["O", 0.8449, 0.2074, 0.8976], ["O", 0.0413, 0.7357, 0.9117], ["O", 0.322, 0.6586, 0.6445], ["O", 0.8226, 0.6621, 0.9649], ["Mg", 0.8443, 0.0193, 0.6704], ["Mg", 0.5947, 0.3116, 0.7238], ["La", 0.512, 0.3058, 0.8036], ["O", 0.9998, 0.9919, 0.9625], ["O", 0.4257, 0.3747, 0.8544], ["La", 0.6236, 0.6673, 0.8798], ["O", 0.0269, 0.0116, 0.8072], ["O", 0.3301, 0.383, 0.7943], ["O", 0.6049, 0.8693, 0.8994], ["O", 0.8458, 0.6791, 0.6449], ["O", 0.0101, 0.519, 0.645], ["O", 0.6488, 0.2943, 0.8445], ["Mg", 0.4863, 0.8296, 0.9395], ["Mg", 0.3396, 0.4953, 0.9459], ["Mg", 0.9127, 0.5522, 0.8963], ["Mg", 0.1918, 0.1755, 0.787], ["Mg", 0.4795, 0.8224, 0.6661], ["O", 0.6651, 0.8462, 0.6467], ["Mg", 0.6689, 0.1821, 0.6618], ["O", 0.3335, 0.8379, 0.6914], ["O", 0.1724, 0.8538, 0.6436], ["Mg", 0.9989, 0.3591, 0.8727], ["O", 0.5042, 0.0027, 0.6439], ["O", 0.6546, 0.8376, 0.9626], ["Mg", 0.669, 0.503, 0.944], ["O", 0.0061, 0.0165, 0.6454], ["O", 0.6922, 0.3571, 0.6445], ["Mg", 0.2798, 0.6067, 0.8911], ["Mg", 0.1684, 0.6917, 0.665], ["O", 0.6279, 0.2145, 0.7597], ["Mg", 0.1908, 0.8653, 0.7139], ["La", 0.8204, 0.0065, 0.9252], ["Mg", 0.9626, 0.3419, 0.9382], ["O", 0.345, 0.1632, 0.9625], ["O", 0.8471, 0.8306, 0.9009], ["Mg", 0.9627, 0.8087, 0.9403], ["O", 0.025, 0.6996, 0.6945], ["O", 0.9604, 0.5108, 0.857], ["La", 0.2661, 0.9512, 0.9083], ["O", 0.6696, 0.3413, 0.9641], ["O", 0.9231, 0.238, 0.7812], ["Mg", 0.6626, 0.0981, 0.7282], ["O", 0.1555, 0.831, 0.9632], ["O", 0.4971, 0.9755, 0.8136], ["O", 0.3288, 0.6587, 0.9637], ["O", 0.8432, 0.1755, 0.9635], ["Mg", 0.3053, 0.9342, 0.822], ["O", 0.3218, 0.776, 0.9133], ["O", 0.2026, 0.8883, 0.8586], ["Mg", 0.3661, 0.032, 0.6703], ["Mg", 0.2548, 0.2996, 0.8819], ["Mg", 0.6219, 0.8999, 0.7982], ["Mg", 0.5275, 0.1724, 0.9444], ["Mg", 0.2879, 0.44, 0.832], ["O", 0.3091, 0.0745, 0.7924], ["Mg", 0.8024, 0.4996, 0.8362], ["O", 0.9718, 0.4985, 0.7508], ["O", 0.4453, 0.3319, 0.7431], ["Mg", 0.4539, 0.0124, 0.7709], ["Mg", 0.1473, 0.6606, 0.9398], ["Mg", 0.1189, 0.893, 0.7792], ["Mg", 0.9047, 0.6164, 0.7307], ["La", 0.0542, 0.3351, 0.7342], ["O", 0.5032, 0.4971, 0.9641], ["O", 0.3707, 0.4953, 0.904], ["O", 0.1383, 0.7522, 0.8054], ["O", 0.6993, 0.4993, 0.901], ["La", 0.9944, 0.9173, 0.8566], ["O", 0.2338, 0.3361, 0.6993], ["O", 0.2824, 0.6061, 0.8485], ["Mg", 0.1891, 0.1841, 0.6646], ["O", 0.8553, 0.8669, 0.6962], ["O", 0.5664, 0.9207, 0.7525], ["Mg", 0.0113, 0.8577, 0.6694]]}, "structure_after_r2scan": {"lattice_angstrom": [[9.228, 5.328, 0.0], [-9.228, 5.328, 0.0], [0.0, 0.0, 45.092]], "sites_fractional": [["Si", 0.0019, 0.5024, 0.6084], ["Si", 0.1689, 0.8395, 0.607], ["Si", 0.0023, 0.0049, 0.6079], ["Si", 0.1671, 0.3342, 0.6074], ["Si", 0.3302, 0.664, 0.607], ["Si", 0.3379, 0.1696, 0.6077], ["Si", 0.4971, 0.5006, 0.6081], ["Si", 0.6671, 0.8361, 0.6091], ["Si", 0.5001, 0.0006, 0.6067], ["Si", 0.6713, 0.3408, 0.608], ["Si", 0.8365, 0.6705, 0.6077], ["Si", 0.8341, 0.1681, 0.6087], ["C", 0.1671, 0.6697, 0.5939], ["C", 0.3358, 0.0027, 0.5932], ["C", 0.169, 0.1682, 0.5937], ["C", 0.3327, 0.5007, 0.5932], ["C", 0.4998, 0.8327, 0.5943], ["C", 0.5029, 0.3373, 0.5942], ["C", 0.6672, 0.6689, 0.5951], ["C", 0.8337, 0.0014, 0.5946], ["C", 0.6678, 0.1697, 0.5944], ["C", 0.8368, 0.5045, 0.5938], ["C", 0.0011, 0.8376, 0.594], ["C", 0.9997, 0.3346, 0.5945], ["Si", 0.1665, 0.667, 0.552], ["Si", 0.3337, 0.0005, 0.5517], ["Si", 0.1669, 0.1666, 0.552], ["Si", 0.3331, 0.4999, 0.5517], ["Si", 0.5, 0.8328, 0.5521], ["Si", 0.5005, 0.334, 0.5522], ["Si", 0.6666, 0.6671, 0.5525], ["Si", 0.8333, 0.0, 0.5523], ["Si", 0.667, 0.1675, 0.5522], ["Si", 0.834, 0.5007, 0.552], ["Si", 0.0001, 0.8341, 0.552], ["Si", 0.9996, 0.3334, 0.5523], ["C", 0.1667, 0.5, 0.5381], ["C", 0.3333, 0.8333, 0.5381], ["C", 0.1667, 1.0, 0.5381], ["C", 0.3333, 0.3333, 0.5381], ["C", 0.5, 0.6667, 0.5381], ["C", 0.5, 0.1667, 0.5381], ["C", 0.6667, 0.5, 0.5381], ["C", 0.8333, 0.8333, 0.5381], ["C", 0.6667, 1.0, 0.5381], ["C", 0.8333, 0.3333, 0.5381], ["C", 0.0, 0.6667, 0.5381], ["C", 0.0, 0.1667, 0.5381], ["Si", 0.1667, 0.5, 0.4961], ["Si", 0.3333, 0.8333, 0.4961], ["Si", 0.1667, 1.0, 0.4961], ["Si", 0.3333, 0.3333, 0.4961], ["Si", 0.5, 0.6667, 0.4961], ["Si", 0.5, 0.1667, 0.4961], ["Si", 0.6667, 0.5, 0.4961], ["Si", 0.8333, 0.8333, 0.4961], ["Si", 0.6667, 1.0, 0.4961], ["Si", 0.8333, 0.3333, 0.4961], ["Si", 0.0, 0.6667, 0.4961], ["Si", 0.0, 0.1667, 0.4961], ["C", 0.1667, 0.6667, 0.4821], ["C", 0.3333, 0.0, 0.4821], ["C", 0.1667, 0.1667, 0.4821], ["C", 0.3333, 0.5, 0.4821], ["C", 0.5, 0.8333, 0.4821], ["C", 0.5, 0.3333, 0.4821], ["C", 0.6667, 0.6667, 0.4821], ["C", 0.8333, 0.0, 0.4821], ["C", 0.6667, 0.1667, 0.4821], ["C", 0.8333, 0.5, 0.4821], ["C", 0.0, 0.8333, 0.4821], ["C", 0.0, 0.3333, 0.4821], ["Si", 0.1667, 0.6667, 0.4402], ["Si", 0.3333, 0.0, 0.4402], ["Si", 0.1667, 0.1667, 0.4402], ["Si", 0.3333, 0.5, 0.4402], ["Si", 0.5, 0.8333, 0.4402], ["Si", 0.5, 0.3333, 0.4402], ["Si", 0.6667, 0.6667, 0.4402], ["Si", 0.8333, 0.0, 0.4402], ["Si", 0.6667, 0.1667, 0.4402], ["Si", 0.8333, 0.5, 0.4402], ["Si", 0.0, 0.8333, 0.4402], ["Si", 0.0, 0.3333, 0.4402], ["C", 1.0, 0.5, 0.4264], ["C", 0.1667, 0.8333, 0.4264], ["C", 0.0, 0.0, 0.4264], ["C", 0.1667, 0.3333, 0.4264], ["C", 0.3333, 0.6667, 0.4264], ["C", 0.3333, 0.1667, 0.4264], ["C", 0.5, 0.5, 0.4264], ["C", 0.6667, 0.8333, 0.4264], ["C", 0.5, 1.0, 0.4264], ["C", 0.6667, 0.3333, 0.4264], ["C", 0.8333, 0.6667, 0.4264], ["C", 0.8333, 0.1667, 0.4264], ["Si", 1.0, 0.5, 0.3844], ["Si", 0.1667, 0.8333, 0.3844], ["Si", 0.0, 0.0, 0.3844], ["Si", 0.1667, 0.3333, 0.3844], ["Si", 0.3333, 0.6667, 0.3844], ["Si", 0.3333, 0.1667, 0.3844], ["Si", 0.5, 0.5, 0.3844], ["Si", 0.6667, 0.8333, 0.3844], ["Si", 0.5, 1.0, 0.3844], ["Si", 0.6667, 0.3333, 0.3844], ["Si", 0.8333, 0.6667, 0.3844], ["Si", 0.8333, 0.1667, 0.3844], ["C", 0.1667, 0.6667, 0.3704], ["C", 0.3333, 0.0, 0.3704], ["C", 0.1667, 0.1667, 0.3704], ["C", 0.3333, 0.5, 0.3704], ["C", 0.5, 0.8333, 0.3704], ["C", 0.5, 0.3333, 0.3704], ["C", 0.6667, 0.6667, 0.3704], ["C", 0.8333, 0.0, 0.3704], ["C", 0.6667, 0.1667, 0.3704], ["C", 0.8333, 0.5, 0.3704], ["C", 0.0, 0.8333, 0.3704], ["C", 0.0, 0.3333, 0.3704], ["H", 0.1667, 0.6667, 0.3467], ["H", 0.3333, 0.0, 0.3467], ["H", 0.1667, 0.1667, 0.3467], ["H", 0.3333, 0.5, 0.3467], ["H", 0.5, 0.8333, 0.3467], ["H", 0.5, 0.3333, 0.3467], ["H", 0.6667, 0.6667, 0.3467], ["H", 0.8333, 0.0, 0.3467], ["H", 0.6667, 0.1667, 0.3467], ["H", 0.8333, 0.5, 0.3467], ["H", 0.0, 0.8333, 0.3467], ["H", 0.0, 0.3333, 0.3467], ["Si", 0.9984, 0.5007, 0.001], ["Si", 0.1649, 0.8328, 0.9991], ["Si", 0.9954, 0.9935, 0.9995], ["Si", 0.1636, 0.3298, 0.0003], ["Si", 0.3303, 0.6632, 0.0006], ["Si", 0.3375, 0.1645, 0.9994], ["Si", 0.5015, 0.4976, 0.0006], ["Si", 0.6625, 0.8303, 0.9987], ["Si", 0.498, 0.995, 0.9993], ["Si", 0.6685, 0.3326, 0.0005], ["Si", 0.8302, 0.6637, 0.0009], ["Si", 0.8326, 0.1649, 0.9993], ["C", 0.1662, 0.667, 0.014], ["C", 0.333, 0.9977, 0.0135], ["C", 0.166, 0.163, 0.0124], ["C", 0.3317, 0.4961, 0.0135], ["C", 0.4974, 0.8299, 0.0137], ["C", 0.5004, 0.3311, 0.0142], ["C", 0.6649, 0.666, 0.0141], ["C", 0.8313, 0.9972, 0.013], ["C", 0.6655, 0.1634, 0.0133], ["C", 0.8322, 0.4987, 0.0147], ["C", 0.9983, 0.8309, 0.0138], ["C", 0.9991, 0.332, 0.0139], ["Si", 0.1668, 0.6673, 0.0558], ["Si", 0.3333, 0.9994, 0.0555], ["Si", 0.1666, 0.1658, 0.0553], ["Si", 0.3329, 0.4992, 0.0558], ["Si", 0.4996, 0.8329, 0.0556], ["Si", 0.5001, 0.3327, 0.0559], ["Si", 0.6663, 0.6669, 0.0558], ["Si", 0.8327, 0.9991, 0.0553], ["Si", 0.6663, 0.1659, 0.0555], ["Si", 0.833, 0.4997, 0.0561], ["Si", 0.9997, 0.8329, 0.0557], ["Si", 0.9998, 0.3329, 0.0558], ["C", 0.1667, 0.5, 0.0697], ["C", 0.3333, 0.8333, 0.0697], ["C", 0.1667, 1.0, 0.0697], ["C", 0.3333, 0.3333, 0.0697], ["C", 0.5, 0.6667, 0.0697], ["C", 0.5, 0.1667, 0.0697], ["C", 0.6667, 0.5, 0.0697], ["C", 0.8333, 0.8333, 0.0697], ["C", 0.6667, 1.0, 0.0697], ["C", 0.8333, 0.3333, 0.0697], ["C", 0.0, 0.6667, 0.0697], ["C", 0.0, 0.1667, 0.0697], ["Si", 0.1667, 0.5, 0.1117], ["Si", 0.3333, 0.8333, 0.1117], ["Si", 0.1667, 1.0, 0.1117], ["Si", 0.3333, 0.3333, 0.1117], ["Si", 0.5, 0.6667, 0.1117], ["Si", 0.5, 0.1667, 0.1117], ["Si", 0.6667, 0.5, 0.1117], ["Si", 0.8333, 0.8333, 0.1117], ["Si", 0.6667, 1.0, 0.1117], ["Si", 0.8333, 0.3333, 0.1117], ["Si", 0.0, 0.6667, 0.1117], ["Si", 0.0, 0.1667, 0.1117], ["C", 0.1667, 0.6667, 0.1257], ["C", 0.3333, 0.0, 0.1257], ["C", 0.1667, 0.1667, 0.1257], ["C", 0.3333, 0.5, 0.1257], ["C", 0.5, 0.8333, 0.1257], ["C", 0.5, 0.3333, 0.1257], ["C", 0.6667, 0.6667, 0.1257], ["C", 0.8333, 0.0, 0.1257], ["C", 0.6667, 0.1667, 0.1257], ["C", 0.8333, 0.5, 0.1257], ["C", 0.0, 0.8333, 0.1257], ["C", 0.0, 0.3333, 0.1257], ["Si", 0.1667, 0.6667, 0.1675], ["Si", 0.3333, 0.0, 0.1675], ["Si", 0.1667, 0.1667, 0.1675], ["Si", 0.3333, 0.5, 0.1675], ["Si", 0.5, 0.8333, 0.1675], ["Si", 0.5, 0.3333, 0.1675], ["Si", 0.6667, 0.6667, 0.1675], ["Si", 0.8333, 0.0, 0.1675], ["Si", 0.6667, 0.1667, 0.1675], ["Si", 0.8333, 0.5, 0.1675], ["Si", 0.0, 0.8333, 0.1675], ["Si", 0.0, 0.3333, 0.1675], ["C", 1.0, 0.5, 0.1814], ["C", 0.1667, 0.8333, 0.1814], ["C", 0.0, 0.0, 0.1814], ["C", 0.1667, 0.3333, 0.1814], ["C", 0.3333, 0.6667, 0.1814], ["C", 0.3333, 0.1667, 0.1814], ["C", 0.5, 0.5, 0.1814], ["C", 0.6667, 0.8333, 0.1814], ["C", 0.5, 1.0, 0.1814], ["C", 0.6667, 0.3333, 0.1814], ["C", 0.8333, 0.6667, 0.1814], ["C", 0.8333, 0.1667, 0.1814], ["Si", 1.0, 0.5, 0.2234], ["Si", 0.1667, 0.8333, 0.2234], ["Si", 0.0, 0.0, 0.2234], ["Si", 0.1667, 0.3333, 0.2234], ["Si", 0.3333, 0.6667, 0.2234], ["Si", 0.3333, 0.1667, 0.2234], ["Si", 0.5, 0.5, 0.2234], ["Si", 0.6667, 0.8333, 0.2234], ["Si", 0.5, 1.0, 0.2234], ["Si", 0.6667, 0.3333, 0.2234], ["Si", 0.8333, 0.6667, 0.2234], ["Si", 0.8333, 0.1667, 0.2234], ["C", 0.1667, 0.6667, 0.2373], ["C", 0.3333, 0.0, 0.2373], ["C", 0.1667, 0.1667, 0.2373], ["C", 0.3333, 0.5, 0.2373], ["C", 0.5, 0.8333, 0.2373], ["C", 0.5, 0.3333, 0.2373], ["C", 0.6667, 0.6667, 0.2373], ["C", 0.8333, 0.0, 0.2373], ["C", 0.6667, 0.1667, 0.2373], ["C", 0.8333, 0.5, 0.2373], ["C", 0.0, 0.8333, 0.2373], ["C", 0.0, 0.3333, 0.2373], ["H", 0.1667, 0.6667, 0.2611], ["H", 0.3333, 0.0, 0.2611], ["H", 0.1667, 0.1667, 0.2611], ["H", 0.3333, 0.5, 0.2611], ["H", 0.5, 0.8333, 0.2611], ["H", 0.5, 0.3333, 0.2611], ["H", 0.6667, 0.6667, 0.2611], ["H", 0.8333, 0.0, 0.2611], ["H", 0.6667, 0.1667, 0.2611], ["H", 0.8333, 0.5, 0.2611], ["H", 0.0, 0.8333, 0.2611], ["H", 0.0, 0.3333, 0.2611], ["Mg", 0.3869, 0.7649, 0.7275], ["O", 0.7303, 0.4878, 0.7054], ["O", 0.1531, 0.1092, 0.9045], ["O", 0.486, 0.5036, 0.6443], ["La", 0.4514, 0.5339, 0.7532], ["Mg", 0.8169, 0.3392, 0.7766], ["O", 0.4965, 0.1393, 0.9019], ["O", 0.496, 0.9913, 0.9626], ["Mg", 0.1451, 0.6405, 0.7695], ["O", 0.173, 0.332, 0.6431], ["O", 0.0715, 0.466, 0.9089], ["O", 0.7496, 0.4718, 0.7942], ["Mg", 0.3172, 0.4859, 0.6683], ["O", 0.6503, 0.7257, 0.7802], ["La", 0.6218, 0.0441, 0.8621], ["O", 0.1623, 0.3261, 0.9623], ["O", 0.2, 0.0256, 0.6945], ["O", 0.4682, 0.6651, 0.6993], ["O", 0.3408, 0.1653, 0.6437], ["Mg", 0.1733, 0.1553, 0.9465], ["O", 0.0965, 0.122, 0.7489], ["O", 0.0013, 0.5035, 0.9651], ["O", 0.2666, 0.5757, 0.7503], ["O", 0.7958, 0.6745, 0.8405], ["Mg", 0.7958, 0.6784, 0.7945], ["O", 0.2563, 0.8432, 0.7518], ["O", 0.8408, 0.115, 0.7111], ["La", 0.657, 0.6398, 0.6796], ["O", 0.8232, 0.1573, 0.6451], ["La", 0.8541, 0.9326, 0.7441], ["Mg", 0.1322, 0.6566, 0.8435], ["O", 0.7524, 0.9742, 0.8319], ["O", 0.5581, 0.1392, 0.6978], ["O", 0.098, 0.2629, 0.8493], ["Mg", 0.938, 0.1296, 0.8173], ["Mg", 0.8536, 0.5149, 0.6672], ["Mg", 0.5497, 0.3112, 0.8783], ["Mg", 0.2617, 0.1874, 0.7226], ["O", 0.9287, 0.7615, 0.7581], ["O", 0.8292, 0.1732, 0.8908], ["O", 0.0341, 0.7208, 0.9114], ["O", 0.3207, 0.6554, 0.644], ["O", 0.8212, 0.6584, 0.9648], ["Mg", 0.8433, 0.0147, 0.6699], ["Mg", 0.592, 0.3013, 0.7235], ["La", 0.5065, 0.2943, 0.8026], ["O", 0.9971, 0.9883, 0.9623], ["O", 0.4226, 0.3656, 0.8542], ["La", 0.6198, 0.6537, 0.8801], ["O", 0.0205, 0.9946, 0.8074], ["O", 0.3226, 0.3696, 0.7939], ["O", 0.5971, 0.8538, 0.8995], ["O", 0.8455, 0.6761, 0.6445], ["O", 0.0084, 0.5139, 0.6448], ["O", 0.638, 0.2769, 0.8437], ["Mg", 0.4815, 0.823, 0.9396], ["Mg", 0.3421, 0.4929, 0.9462], ["Mg", 0.9076, 0.532, 0.8975], ["Mg", 0.1845, 0.1614, 0.7876], ["Mg", 0.4777, 0.8168, 0.6658], ["O", 0.6633, 0.8419, 0.6464], ["Mg", 0.6646, 0.1763, 0.6613], ["O", 0.3305, 0.8299, 0.6912], ["O", 0.1718, 0.8499, 0.6434], ["Mg", 0.9912, 0.3407, 0.8723], ["O", 0.5011, 0.9971, 0.6435], ["O", 0.6514, 0.8332, 0.9625], ["Mg", 0.6682, 0.4974, 0.9445], ["O", 0.005, 0.0121, 0.6452], ["O", 0.6898, 0.3525, 0.6443], ["Mg", 0.2723, 0.5935, 0.8911], ["Mg", 0.1665, 0.6866, 0.6643], ["O", 0.6241, 0.2015, 0.7593], ["Mg", 0.1872, 0.8556, 0.7137], ["La", 0.8136, 0.9986, 0.9247], ["Mg", 0.9926, 0.3454, 0.944], ["O", 0.345, 0.163, 0.9625], ["O", 0.8434, 0.8204, 0.9013], ["Mg", 0.9594, 0.8021, 0.9397], ["O", 0.0218, 0.6912, 0.694], ["O", 0.9523, 0.4943, 0.8573], ["La", 0.2613, 0.9426, 0.9083], ["O", 0.6682, 0.3363, 0.9642], ["O", 0.9203, 0.2257, 0.7816], ["Mg", 0.6585, 0.0866, 0.7276], ["O", 0.1553, 0.8298, 0.9628], ["O", 0.4852, 0.9509, 0.8122], ["O", 0.3256, 0.6536, 0.9638], ["O", 0.8439, 0.1728, 0.963], ["Mg", 0.297, 0.9181, 0.8212], ["O", 0.3162, 0.7654, 0.9129], ["O", 0.1981, 0.8776, 0.8583], ["Mg", 0.3604, 0.0227, 0.6693], ["Mg", 0.2519, 0.2894, 0.8818], ["Mg", 0.6123, 0.8791, 0.7971], ["Mg", 0.5258, 0.1682, 0.9444], ["Mg", 0.2821, 0.4273, 0.8317], ["O", 0.3042, 0.0615, 0.792], ["Mg", 0.7936, 0.4832, 0.8366], ["O", 0.9661, 0.4846, 0.75], ["O", 0.4416, 0.3182, 0.7431], ["Mg", 0.4499, 0.9985, 0.7704], ["Mg", 0.1454, 0.6585, 0.9403], ["Mg", 0.1126, 0.8802, 0.7788], ["Mg", 0.9007, 0.6045, 0.73], ["La", 0.0505, 0.3216, 0.7346], ["O", 0.5034, 0.4942, 0.9642], ["O", 0.3658, 0.4847, 0.9042], ["O", 0.1269, 0.7359, 0.8052], ["O", 0.694, 0.4846, 0.9013], ["La", 0.9869, 0.9017, 0.8565], ["O", 0.2329, 0.3282, 0.6999], ["O", 0.2737, 0.5917, 0.8484], ["Mg", 0.1875, 0.1794, 0.6645], ["O", 0.8524, 0.8605, 0.696], ["O", 0.5633, 0.9082, 0.7515], ["Mg", 0.0102, 0.8529, 0.6691]]}, "definitions": "The barrier for holes is the channel's valence edge less the insulator's, and that for electrons is the insulator's conduction edge less the channel's. By our own rule, the glass's valence edge passes over one filled level for every 20 anions, which in oxides usually puts it 0.2 to 0.7 eV under the highest, and with nitrogen can put it further. Its conduction edge passes over up to as many empty levels that are spread over fewer than ten atoms.", "run_times": ["r²SCAN and HSE06 on the channel's crystal (8 atoms): 8 s on 16 vCPUs (Intel Xeon).", "melt, quench and vibrations of the glass with PET-MAD, 6 runs (126 atoms): 1,002 to 2,464 s each on 4 vCPUs (AMD EPYC, Intel Xeon).", "r²SCAN relaxation of the glass in the DFT code, 6 runs (126 atoms): 178 to 383 s each on 16 vCPUs (AMD EPYC, Intel Xeon).", "levels of the glass in the DFT code, once with HSE06 and twice with dielectric-dependent PBE0, 6 runs (126 atoms): 284 to 640 s each on 16 vCPUs (AMD EPYC, Intel Xeon).", "melt and quench of the insulator on the channel with PET-MAD, 10 runs (285 atoms): 657 to 2,538 s each on 16 vCPUs (AMD EPYC, Intel Xeon).", "r²SCAN relaxation of the stack in the DFT code, 10 runs (381 atoms): 284 to 684 s each on 16 vCPUs (Intel Xeon)."]}